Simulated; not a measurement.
{"material": "amorphous SiO₂/largely crystalline HfO₂ with an oxide layer of 50% P and 50% Yb, at 3.6×10¹⁴ cations/cm²", "family": "thinner and thicker dipole layers between amorphous silica and largely crystalline hafnia", "design": {"dopant": "P", "codopant": "Yb", "share": 50, "cations": 4}, "added_cations_1e14_per_cm2": {"P": 1.81, "Yb": 1.81}, "method": "Learned potentials made this structure. NEP89 quenched the two films, and PET-MAD relaxed them, and then, with every mass set to 25 u, melted the middle of the stack at 5000 K, held it at 3200 K for 4.5 ps, cooled it to 1400 K in 9 ps and then to 100 K, and relaxed it. r²SCAN in VASP at 420 eV (PAW, Γ point, dipole correction) then relaxed it for up to 12 steps, towards 0.12 eV/Å. Atoms tagged 0 stayed where the potentials put them, and those tagged 2 moved as one body. A threshold shift is the vacuum step of a blank, which is the same stack with a layer of HfO₂, less this stack's. The learned potential is poor for open 4f shells, so it melted Lu in place of Yb, and only the DFT relaxation tells the two apart. There Yb is trivalent, with its 4f electrons held in the core, so their levels are left out of the gap. In trials with P alone, at eight cations a cell, no chain of bonds joined the silica to the hafnia in 3 of 16 cells. The shift of such a cell is that of two separate faces with the oxide between them, and not of a bonded gate stack. Our DFT code has no PAW file of Eu, Gd or Yb with 4f in the core, so VASP calculated these cells. The undoped ones are our DFT code's. The blank's layer has as many cations as this one. What HSE06 adds to the blank is taken from a blank with eight. No cell was tested for whether bonds still join the silica to the hafnia.", "check_against_measurements": "At this dose the method failed its check. With La, Al and Y, mean shifts from the blank were 0.165 V off, where predicting no shift gives 0.166, though the three came out in the measured order. From the stack with no layer, which wasn't the check's zero, they were 0.05 V off. The measured values were interpolated or scaled from other doses, and the other elements and quantities are unchecked at this one. No measured shift was compared for P. No measured shift was compared for Yb.", "limits": "There is no silicon channel, gate metal or fixed charge, and the layer was put at the interface by hand. The potentials have no explicit long-range electrostatics. PET-MAD's energies favour large dipoles more than r²SCAN's do, so it probably exaggerates differences between layers. The slab's free faces can set its gap. The melt's height is fixed by an assumed volume for each oxide, which the added thickness mostly repeats.", "note": "This is one small glass. Its step scatters from glass to glass by 0.6 to 1.2 V, depending on the layer, so only the mean of many is a prediction. A state's shares are of its weight inside VASP's PAW spheres, and another division would give other shares.", "zero_of_the_shifts": "The blank only adds HfO₂ to HfO₂, which should shift nothing, yet its vacuum step lies 0.21 ± 0.05 V from that of the stack with no layer, for an unknown cause. So the zero of these shifts is unsure by about that much, and those from the blank were mostly more negative than the measured ones. This layer's mean shift is negative from the blank and positive from the stack with no layer, so the calculation doesn't show which way it moves a threshold.", "threshold_shift_of_all_cells_V": {"mean": -0.205, "standard_error": 0.078, "cells": 126, "mean_from_the_stack_with_no_layer": 0.014}, "r2SCAN": {"vacuum_step_hafnia_less_silica_eV": -1.486, "slab_gap_eV": 4.068, "highest_filled_state_shares": {"O": 0.85, "Si": 0.0, "Hf": 0.06, "P": 0.0, "Yb": 0.08}, "lowest_empty_state_shares": {"O": 0.15, "Si": 0.0, "Hf": 0.85, "P": 0.0, "Yb": 0.0}, "threshold_shift_V": 0.499, "largest_force_left_eV_per_angstrom": 0.255, "dopants": {"P": {"effective_coordination_number": 3.92, "oxygen_bond_angstrom": 1.54, "share_of_its_oxygens_on_Si": 0.12, "share_of_its_oxygens_on_Hf": 0.5}, "Yb": {"effective_coordination_number": 5.31, "oxygen_bond_angstrom": 2.238, "share_of_its_oxygens_on_Si": 0.08, "share_of_its_oxygens_on_Hf": 0.69}}, "Si_O_Si_bridges": 46, "oxygens_on_one_Si": 4, "O_O_bonds": 0}, "structure_from_the_learned_potentials": {"cell_angstrom": [10.5, 10.5, 28.0], "elements": "O O O O O O Si O O O O Si O Si O O O O O O Si Si O O O Si O O Si Si O O Si O O O Si Si O O O Si O Si O Si O O O O O Si Si Si O O Si Si O Si O Si O Si O O O Si O O O Si O O O Hf O O O Hf Hf Hf O O O Hf Hf O O O O O O O O O O O Hf O O Hf O Hf O Hf O O Hf Hf O O Hf O O Hf Hf Hf O O O O O Hf Hf Hf O O O O O O Hf O O O Hf Hf O O Hf Hf O O O O P O O P O O Yb O O Yb", "tags": "100011010110110101000100011010111101001101001011100110001101101100100010121122221211212212122221111112212112212121122112222121111212211211122212111111111111", "positions_angstrom": [[10.086, 5.419, 12.682], [0.661, 9.747, 8.132], [6.392, 0.08, 5.868], [7.056, 6.276, 7.757], [9.364, 1.095, 11.572], [6.608, 4.434, 9.675], [3.548, 4.322, 8.379], [5.673, 8.367, 13.291], [1.014, 5.761, 5.51], [1.753, 9.251, 10.408], [4.825, 6.356, 15.125], [2.032, 4.522, 5.808], [4.154, 6.867, 11.662], [6.838, 9.469, 9.958], [0.21, 8.219, 6.014], [8.665, 2.213, 9.432], [8.786, 9.761, 6.857], [3.562, 5.324, 9.642], [6.623, 9.384, 8.282], [3.448, 2.837, 9.027], [7.683, 5.137, 8.688], [4.69, 8.346, 12.031], [4.848, 4.446, 7.41], [6.923, 8.059, 5.932], [3.56, 4.6, 5.157], [10.198, 6.32, 9.526], [4.951, 4.356, 11.68], [0.083, 6.417, 7.921], [1.543, 10.365, 9.3], [8.781, 2.547, 7.882], [8.255, 8.92, 10.653], [2.324, 5.017, 12.045], [1.833, 9.61, 11.982], [3.324, 9.208, 12.444], [0.452, 0.403, 5.754], [0.522, 3.105, 11.834], [10.4, 6.648, 6.311], [6.131, 1.59, 6.435], [0.59, 5.136, 10.17], [7.964, 6.336, 14.384], [1.228, 3.154, 5.36], [0.746, 4.714, 11.734], [7.602, 1.926, 6.994], [0.953, 1.858, 6.321], [10.258, 7.528, 10.618], [5.069, 4.354, 5.803], [8.661, 5.907, 9.677], [5.523, 8.861, 10.695], [7.175, 2.738, 11.593], [2.431, 1.623, 6.93], [10.278, 2.245, 7.375], [0.436, 1.569, 11.39], [8.016, 1.626, 10.786], [3.51, 1.493, 8.122], [5.62, 2.829, 5.483], [5.017, 1.381, 7.588], [8.539, 5.207, 13.348], [6.525, 4.2, 11.293], [8.871, 6.285, 5.824], [3.731, 5.374, 11.271], [0.833, 1.223, 9.851], [7.275, 6.494, 6.166], [7.446, 5.236, 12.124], [9.526, 8.564, 11.68], [2.263, 4.556, 7.42], [8.531, 4.134, 7.75], [6.927, 0.536, 10.35], [10.399, 9.663, 6.687], [6.222, 5.468, 5.411], [3.064, 0.186, 8.932], [0.442, 8.933, 12.469], [7.186, 9.444, 6.747], [10.255, 9.787, 15.189], [4.064, 10.095, 22.831], [2.148, 6.455, 17.169], [9.259, 7.931, 18.779], [9.301, 2.448, 20.83], [7.561, 7.655, 22.786], [7.566, 10.098, 22.834], [5.812, 3.696, 22.414], [4.088, 0.015, 17.588], [7.563, 1.038, 21.308], [9.204, 1.354, 16.991], [7.65, 1.251, 19.114], [4.062, 2.402, 22.781], [0.446, 10.311, 17.298], [4.067, 6.282, 21.308], [9.314, 10.418, 21.02], [2.613, 1.602, 16.849], [4.061, 4.846, 22.839], [7.408, 9.056, 18.993], [2.307, 2.442, 20.828], [0.567, 4.842, 22.843], [9.309, 7.696, 20.828], [5.816, 10.419, 21.016], [8.56, 0.72, 14.116], [9.375, 4.009, 17.03], [5.78, 1.335, 17.272], [2.29, 2.713, 18.774], [7.584, 6.483, 19.208], [0.549, 3.832, 19.041], [5.816, 8.947, 22.406], [5.81, 2.446, 20.825], [5.785, 2.836, 18.615], [7.562, 4.847, 22.843], [9.302, 2.613, 18.659], [8.716, 8.836, 13.176], [0.557, 2.4, 22.784], [9.311, 3.697, 22.418], [5.77, 7.851, 18.666], [5.815, 5.166, 21.024], [3.915, 1.285, 19.168], [7.564, 6.286, 21.313], [4.14, 6.574, 19.017], [6.008, 4.231, 17.1], [2.317, 8.944, 22.406], [0.568, 6.28, 21.311], [7.424, 10.43, 17.492], [3.575, 3.399, 15.264], [2.323, 7.691, 20.821], [7.556, 2.404, 22.786], [4.071, 7.653, 22.779], [9.315, 5.17, 21.031], [2.381, 7.868, 18.645], [4.063, 1.033, 21.306], [0.489, 5.344, 17.633], [0.562, 6.538, 19.24], [4.053, 9.089, 18.994], [0.609, 1.234, 18.893], [0.572, 7.65, 22.778], [6.522, 6.906, 16.998], [2.315, 5.164, 21.021], [9.314, 8.949, 22.411], [2.353, 9.489, 17.111], [9.398, 6.566, 17.27], [0.565, 10.091, 22.837], [7.688, 5.278, 17.519], [6.392, 7.454, 14.908], [3.943, 3.774, 18.565], [2.312, 10.416, 21.017], [0.563, 1.032, 21.311], [2.313, 3.696, 22.414], [9.204, 9.415, 17.457], [5.816, 7.695, 20.821], [7.635, 3.794, 18.955], [1.504, 0.698, 12.264], [2.326, 2.786, 15.808], [8.58, 3.829, 14.137], [0.612, 8.973, 18.835], [8.882, 9.767, 14.47], [1.802, 3.845, 16.862], [7.715, 9.271, 15.391], [4.083, 5.212, 16.653], [1.174, 2.361, 14.933], [5.655, 9.327, 17.076], [9.508, 2.341, 15.075]]}, "structure_after_r2SCAN": {"cell_angstrom": [10.5, 10.5, 28.0], "elements": "O O O O O O Si O O O O Si O Si O O O O O O Si Si O O O Si O O Si Si O O Si O O O Si Si O O O Si O Si O Si O O O O O Si Si Si O O Si Si O Si O Si O Si O O O Si O O O Si O O O Hf O O O Hf Hf Hf O O O Hf Hf O O O O O O O O O O O Hf O O Hf O Hf O Hf O O Hf Hf O O Hf O O Hf Hf Hf O O O O O Hf Hf Hf O O O O O O Hf O O O Hf Hf O O Hf Hf O O O O P O O P O O Yb O O Yb", "tags": "100011010110110101000100011010111101001101001011100110001101101100100010121122221211212212122221111112212112212121122112222121111212211211122212111111111111", "positions_angstrom": [[10.067, 5.181, 12.655], [0.661, 9.747, 8.132], [6.392, 0.08, 5.868], [7.056, 6.276, 7.757], [9.409, 1.229, 11.674], [6.592, 4.414, 9.64], [3.548, 4.322, 8.379], [5.601, 8.015, 13.384], [1.014, 5.761, 5.51], [1.876, 9.128, 10.34], [4.705, 5.503, 14.68], [2.032, 4.522, 5.808], [4.174, 6.813, 11.556], [6.924, 9.36, 9.946], [0.21, 8.219, 6.014], [8.683, 2.195, 9.434], [8.786, 9.761, 6.857], [3.519, 5.336, 9.612], [6.623, 9.384, 8.282], [3.448, 2.837, 9.027], [7.683, 5.137, 8.688], [4.727, 8.227, 12.054], [4.848, 4.446, 7.41], [6.923, 8.059, 5.932], [3.56, 4.6, 5.157], [10.248, 6.118, 9.478], [4.898, 4.282, 11.614], [0.083, 6.417, 7.921], [1.569, 10.293, 9.299], [8.781, 2.547, 7.882], [8.384, 8.74, 10.484], [2.289, 5.068, 11.999], [1.874, 9.508, 11.908], [3.34, 9.08, 12.455], [0.452, 0.403, 5.754], [0.778, 2.98, 11.897], [10.4, 6.648, 6.311], [6.131, 1.59, 6.435], [0.522, 4.843, 10.102], [7.903, 5.704, 14.499], [1.228, 3.154, 5.36], [0.765, 4.578, 11.7], [7.602, 1.926, 6.994], [0.953, 1.858, 6.321], [10.483, 7.288, 10.562], [5.069, 4.354, 5.803], [8.676, 5.879, 9.685], [5.655, 8.79, 10.798], [7.04, 2.603, 11.51], [2.431, 1.623, 6.93], [10.278, 2.245, 7.375], [0.52, 1.489, 11.411], [8.064, 1.59, 10.792], [3.51, 1.493, 8.122], [5.62, 2.829, 5.483], [5.017, 1.381, 7.588], [8.556, 4.797, 13.309], [6.466, 4.094, 11.237], [8.871, 6.285, 5.824], [3.706, 5.334, 11.233], [0.793, 1.105, 9.866], [7.275, 6.494, 6.166], [7.456, 5.03, 12.102], [9.599, 8.264, 11.496], [2.263, 4.556, 7.42], [8.531, 4.134, 7.75], [7.098, 0.39, 10.385], [10.399, 9.663, 6.687], [6.222, 5.468, 5.411], [3.064, 0.186, 8.932], [0.346, 9.021, 12.255], [7.186, 9.444, 6.747], [10.345, 8.762, 14.913], [4.134, 8.903, 22.374], [2.223, 5.347, 16.758], [9.335, 6.782, 18.353], [9.37, 1.256, 20.373], [7.63, 6.463, 22.329], [7.636, 8.906, 22.377], [5.881, 2.504, 21.957], [4.141, -1.15, 17.104], [7.633, -0.154, 20.852], [9.246, 0.282, 16.574], [7.712, 0.131, 18.693], [4.132, 1.21, 22.324], [0.527, 9.212, 16.913], [4.136, 5.09, 20.851], [9.383, 9.226, 20.563], [2.681, 0.506, 16.393], [4.131, 3.654, 22.382], [7.425, 7.881, 18.503], [2.376, 1.25, 20.372], [0.636, 3.65, 22.386], [9.378, 6.504, 20.371], [5.885, 9.227, 20.56], [8.722, -0.181, 13.797], [9.469, 2.894, 16.6], [5.836, 0.116, 16.869], [2.407, 1.579, 18.349], [7.658, 5.33, 18.753], [0.627, 2.684, 18.596], [5.886, 7.755, 21.949], [5.879, 1.254, 20.369], [5.901, 1.661, 18.158], [7.631, 3.655, 22.386], [9.389, 1.486, 18.231], [8.826, 7.929, 12.952], [0.626, 1.208, 22.327], [9.38, 2.505, 21.961], [5.795, 6.678, 18.296], [5.885, 3.974, 20.567], [3.934, 0.074, 18.705], [7.633, 5.094, 20.857], [4.172, 5.405, 18.643], [6.123, 2.973, 16.583], [2.387, 7.752, 21.949], [0.637, 5.088, 20.854], [7.513, 9.313, 17.075], [3.594, 2.325, 14.786], [2.392, 6.499, 20.365], [7.626, 1.212, 22.329], [4.14, 6.461, 22.322], [9.384, 3.978, 20.574], [2.439, 6.733, 18.209], [4.133, -0.159, 20.849], [0.581, 4.22, 17.215], [0.633, 5.385, 18.809], [4.142, 7.932, 18.509], [0.685, 0.107, 18.478], [0.642, 6.458, 22.321], [6.264, 5.566, 16.68], [2.385, 3.972, 20.564], [9.384, 7.757, 21.954], [2.41, 8.37, 16.683], [9.457, 5.426, 16.866], [0.634, 8.899, 22.38], [7.73, 4.154, 17.048], [6.17, 6.735, 14.817], [4.093, 2.593, 18.178], [2.381, 9.224, 20.56], [0.632, -0.16, 20.854], [2.382, 2.504, 21.957], [9.299, 8.344, 17.159], [5.886, 6.503, 20.365], [7.715, 2.672, 18.475], [1.645, 0.598, 12.192], [2.381, 1.746, 15.423], [8.693, 3.298, 13.882], [0.704, 7.809, 18.411], [8.98, 8.884, 14.21], [2.002, 2.792, 16.539], [7.804, 8.469, 15.131], [4.271, 4.168, 16.205], [1.092, 1.436, 14.7], [5.693, 8.074, 16.517], [9.457, 1.589, 14.705]]}, "run_times": ["melt and quench of 2 cells with the learned potential PET-MAD, 64 runs (156 atoms): 1,892 to 5,159 s each on 4 vCPUs (AMD EPYC, Intel Xeon).", "r²SCAN relaxation in VASP, 128 runs (156 atoms): 728 to 9,802 s each on 16 vCPUs (AMD EPYC, Intel Xeon).", "HSE06 single point in VASP, 4 runs (156 atoms): 1,035 to 1,265 s each on 16 vCPUs (AMD EPYC, Intel Xeon)."]}